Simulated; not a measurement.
{"material": "amorphous As₃₃S₃₉Se₂₈", "nominal_atomic_percent": {"As": 33.0, "S": 39.0, "Se": 28.0}, "how_its_cells_were_made": "A learned potential (a NEP) cooled 6 melts of about 100 atoms (starting temperature 1200 K) at 0.7 K/ps, under 0.3 GPa, and another, PET-MAD, annealed them. VASP, in r²SCAN+rVV10 without spin, then relaxed each glass's atoms and volume at 0 K. The melts were cooled under a load, which was chosen to bring six trial glasses near their measured densities. So fast a quench leaves more disorder than a real glass has, and the composition may really crystallise or unmix.", "cell": "Number 5 of 6. One cell's values scatter about the glass's.", "atoms_in_the_cell": {"As": 32, "S": 38, "Se": 27}, "structure": {"method": "A learned potential's quench, last relaxed in r²SCAN+rVV10 by our DFT code.", "cubic_cell_side_angstrom": 13.9, "positions_angstrom": {"As": [[10.4, 6.17, 8.16], [12.62, 11.62, 13.35], [3.6, 2.65, 11.92], [2.88, 11.34, 1.47], [8.33, 1.51, 3.12], [11.57, 1.25, 2.39], [7.56, 4.44, 7.08], [8.7, 7.37, 5.22], [5.72, 1.52, 9.6], [3.51, 13.14, 4.4], [1.8, 4.54, 0.49], [6.11, 8.88, 2.72], [11.31, 4.7, 4.14], [8.44, 13.53, 10.18], [8.96, 10.75, 3.47], [9.96, 3.45, 0.1], [12.1, 13.09, 5.44], [11.9, 8.3, 3.9], [2.49, 4.2, 7.82], [10.11, 0.94, 7.13], [2.03, 5.24, 4.81], [4.27, 8.43, 13.22], [5.56, 11.14, 9.96], [3.76, 6.57, 2.82], [2.08, 12.05, 7.49], [0.57, 7.78, 6.38], [0.88, 9.05, 12.71], [10.69, 7.15, 11.66], [5.13, 1.26, 2.3], [11.7, 6.23, 1.32], [12.63, 2.16, 12.62], [9.76, 10.24, 12.97]], "S": [[13.1, 1.08, 0.72], [1.47, 5.42, 12.33], [6.57, 8.57, 5.11], [12.72, 13.38, 3.3], [8.59, 7.42, 7.5], [9.91, 5.52, 2.51], [11.67, 9.69, 0.26], [13.09, 5.04, 2.8], [7.93, 1.83, 9.73], [9.82, 13.34, 5.4], [13.75, 5.86, 9.29], [2.69, 3.55, 3.34], [2.08, 6.64, 1.29], [9.81, 4.14, 7.28], [3.61, 8.65, 3.38], [4.05, 12.14, 6.35], [1.93, 11.82, 3.5], [11.72, 4.76, 13.48], [12.25, 1.27, 6.43], [5.32, 1.93, 7.32], [10.39, 2.04, 12.25], [0.03, 9.02, 4.56], [8.56, 8.9, 2.35], [2.61, 8.87, 6.56], [13.43, 0.73, 9.66], [1.53, 3.57, 11.46], [8.27, 4.86, 13.15], [7.09, 2.29, 6.4], [4.94, 7.85, 9.64], [1.91, 6.14, 8.93], [11.55, 6.6, 5.43], [10.57, 12.26, 12.45], [13.34, 0.21, 11.64], [6.66, 0.04, 3.52], [13.25, 7.74, 9.75], [6.2, 9.25, 8.86], [2.87, 9.54, 11.81], [0.79, 4.02, 6.29]], "Se": [[2.75, 13.07, 9.56], [4.99, 13.85, 0.26], [7.03, 12.45, 8.54], [4.0, 5.22, 6.23], [10.54, 13.39, 9.04], [7.11, 10.71, 5.13], [9.49, 5.57, 10.31], [1.25, 1.91, 3.53], [4.12, 3.93, 13.88], [5.11, 3.74, 10.38], [13.71, 10.73, 11.37], [5.56, 10.49, 13.65], [1.67, 1.22, 9.27], [7.52, 5.27, 4.81], [2.05, 0.85, 5.45], [6.0, 6.74, 1.68], [9.04, 6.86, 13.56], [12.95, 8.96, 7.84], [7.03, 10.69, 11.85], [5.65, 7.21, 11.62], [6.88, 2.78, 1.64], [10.68, 10.01, 5.09], [10.04, 9.26, 10.74], [2.69, 13.42, 0.2], [2.48, 9.9, 8.48], [9.59, 0.17, 1.56], [0.85, 10.13, 1.04]]}}, "density": {"method": "The volume that VASP's r²SCAN+rVV10 gave after the learned potential's quench.", "known_error": "It was about 4% under the measured density in 32 chalcogenide glasses and films.", "g_per_cm3": 3.55}, "thermal_conductivity": {"method": "Calculated by the harmonic theory of Allen and Feldman, in r²SCAN+rVV10 without spin, by our plane-wave PAW DFT code. That relaxed the cell's atoms again at its volume, to 0.003 eV/Å, and found its force constants by perturbation theory, at 300 eV and Γ. They were interpolated to 4×4×4 wavevectors, with the long-ranged forces of the Born charges. A mode's diffusivity sums its couplings to the others by the heat flux, and we gave that sum's delta function a Gaussian's standard deviation of 0.51 meV, which is four spacings of the lower half of the modes. The modes have Bose–Einstein statistics, and the structure is frozen at every temperature. Anharmonicity, the long free paths of sound waves, any electrons' heat and a film's interfaces are left out.", "known_error": "It usually reads low, and it failed its check on changes. For about 35 chalcogenide glasses and films at room temperature, it gave a median of about 0.75 of the measured value, and 0.6 to 1.15 for eight in ten. Most bulk selenides read about 0.7, as did Ge₂Sb₂Te₅, the best-measured film, while one laboratory's films and two Te-rich glasses mostly read high. It followed the changes among bulk Ge–Ga–Se glasses, but among like tellurides it did worse than assuming none. Other temperatures are unchecked, and many such glasses soften or crystallise below 600 K.", "at_300_k_w_per_m_k": 0.144, "along_x_y_and_z_at_300_k_w_per_m_k": [0.138, 0.138, 0.156], "by_temperature_w_per_m_k": {"100 K": 0.129, "150 K": 0.137, "200 K": 0.141, "250 K": 0.143, "300 K": 0.144, "400 K": 0.145, "500 K": 0.146, "600 K": 0.146}}, "dielectric_response": {"method": "Perturbation theory in r²SCAN+rVV10 by our DFT code, on one shifted k-point, with the ions' part from the harmonic modes at Γ. One soft mode can dominate that part in a cell.", "known_error": "These weren't checked against measurements, and defect levels in a quenched cell's gap can inflate them. In 99 chalcogenide cells the electronic constant was a median 6% above that of a method in VASP, and the static one 9%.", "electronic_dielectric_constant": 6.78, "static_dielectric_constant": 9.61, "mean_born_charges_e": {"As": 1.9, "S": -1.05, "Se": -0.78}}, "run_times": ["r²SCAN+rVV10 relaxation, perturbation theory with a field and Allen–Feldman sums in our DFT code (97 atoms): 743 s on 16 vCPUs (AMD EPYC)."]}